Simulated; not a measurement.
{"formula": "Mg3CdTe4", "space_group": "P-43m", "property": "point defect", "of": {"defect": "In on Cd's site"}, "method": {"name": "r²SCAN+rVV10 supercell at one k-point, searched from several starting structures in PBEsol, corrected for its size, and set against HSE06's band edges, with the energies of the states that are stable or nearly so from a larger supercell of 96 atoms", "program": "VASP 6.6.1, with our DFT code for the band edges and the permittivity, and pydefect 0.10.1 for the correction", "known_error": "Twenty donors' levels were 0.15 eV from measured ones on average, but the seven deeper than 0.1 eV were 0.4 off and the worst 1.4; formation energies were 0.5 eV off for Schottky and Frenkel pairs, nearly all in halides, and a like calculation of neutral oxygen vacancies was 0.8 eV off; those tests had no larger supercell."}, "notes": ["Charges from +1 to −1 were calculated, in a supercell of 48 atoms whose images lie 11.2 Å apart. There, at one mean-value k-point, away from Γ, VASP relaxed nine defect structures with PBEsol, and then, with r²SCAN+rVV10, the best at each charge that the defect held. A relaxation stops, often at its first step in the second functional, once it is predicted to gain under 4 meV more in the first or 8 meV in the second, and that gain is counted. One that runs out of steps may have up to 50 meV left. The size correction (after Kumagai and Oba) uses a static permittivity of 7.9.", "The remaining notes are on the crystal's structure and ground state.", "The gap in r²SCAN+rVV10 is typically 20 to 30% too narrow, by our tests.", "With spin–orbit coupling a gap in r²SCAN+rVV10 is usually too narrow, so it needn't be nearer the real one than the gap without."], "caution": "Some of these results are doubtful; see the notes after them.", "values": {"host_band_gap_eV": 2.75, "stable_charges": null, "transition_levels": [{"charges": "+1/0", "above_valence_band_eV": null, "below_conduction_band_eV": null}, {"charges": "0/-1", "above_valence_band_eV": null, "below_conduction_band_eV": null}], "formation_energy_with_fermi_level_at_valence_band_top_eV": {"+1": -1.18, "0": null, "-1": 3.21}, "formation_energy_with_fermi_level_in_mid_gap_eV": null, "growth_for_these_energies": {"favours_the_defect": "most", "chemical_potentials_from_elements_at_0_K_eV": {"In": -0.01, "Cd": -0.16}, "in_equilibrium_with": ["solid MgTe from the Materials Project", "solid InTe (structure by analogy)"]}, "unpaired_electrons": {"+1": 0, "0": 1, "-1": 0}}, "structure": {"cell": {"a": 6.458}, "sites": [["Mg", "3c", 0, 0.5, 0.5], ["Cd", "1a", 0, 0, 0], ["Te", "4e", 0.253, 0.253, 0.253]], "relaxed_in": "r²SCAN+rVV10", "starting_structure": "an ordered model of a disordered alloy, made by putting other elements into a structure from the Materials Project or the Crystallography Open Database and relaxing it with the learned potential PET-OMat"}, "ground_state": {"method": "r²SCAN+rVV10", "program": "our DFT code", "energy_above_hull_meV_per_atom": 2, "magnetic_order": "none"}, "notes_on_the_results": {"notes": ["Aligned by the mean electrostatic potential, HSE06's valence-band top lies 0.26 eV below r²SCAN+rVV10's, and its conduction-band bottom 0.10 eV above r²SCAN+rVV10's, whose gap is 2.40 eV with the supercell's settings. These values leave out spin–orbit coupling, which narrows the ground state's gap by 0.26 eV. Unless it is said below, a deep level stays put while those edges move, so its depth changes by that edge's shift.", "With r²SCAN+rVV10, VASP also relaxed the states that are stable or nearly so in a larger supercell, of 96 atoms whose images lie 15.8 Å apart, and corrected them likewise. That changed their energies by 0.00 eV at +1, −0.02 eV at 0 with the electron trapped and −0.06 eV at −1. The results include those changes, while the structures, the relaxation that follows a capture and any other state's energy are the first cell's. Counting from the valence-band top, the first cell alone gave (+1/0) at 1.87 eV; (0/−1) unsettled at 2.59 eV. Not all of that is settled.", "The charges' crossing (+1/−1) lies 2.20 eV above the valence-band top.", "At a charge of +1, it has 4 Te at 2.83 Å, where Cd had 4 Te at 2.83 Å. At a charge of −1, it has 3 Te at 3.03 Å and 3 Mg at 3.20 to 3.24 Å, where Cd had 4 Te at 2.83 Å (of which 1 Te is now 4.43 Å away), and lies 1.9 Å off the site. At a charge of 0 the defect has the localised electron. 37% of its orbital is on one In, with 50% in all on four Te nearby. The In's 4 bonds to Te, of 2.83 Å, lengthen by 0.16 Å.", "These energies put the crystal 2 meV per atom above its competing phases of other formulas, which is within the functional's error, so it is taken as level with them, which narrows the chemical potentials' range or fixes them.", "The following capture's numbers are only for information, and aren't settled, since the energy of one of its two charges isn't. At a charge of 0 the defect can capture a hole from the valence-band top, which frees 1.85 eV. The atoms then move, by 4.1 amu^½ Å in mass-weighted distance, and give 0.47 eV to phonons, so the emission peaks at 1.38 eV. Of that relaxation, 0.08 eV is the correction for the cell's size, mostly for the ions' polarisation beyond it. The motion and its forces are only those within the cell. By the forces that set off that motion, the phonons' mean energy is 18 meV, and so the Huang–Rhys factor is 27. That makes the band 0.21 eV wide at half its height in the cold, and 0.37 eV at 300 K. The two states' parabolas cross 1.0 eV up, which is the classical barrier to capture without light. Any error in HSE06's gap passes into these energies.", "At a charge of 0 the electron is loosely trapped. In our tests such ones came out up to 1.1 eV deeper than in HSE06, so that charge's energy and levels aren't settled. That charge may be the lowest in mid-gap, so the energy there isn't settled.", "These numbers aren't settled, and are only for information. The charges that came out stable are +1, 0 and −1. With the Fermi level at the valence-band top, the formation energy came out at 0.67 eV at a charge of 0. A localised carrier's energy is from an orbital of the distorted cell without it, and moves with its band edge from r²SCAN to HSE06. Counted from the valence-band top, the runs put the level (+1/0) at 1.85 eV and the level (0/−1) at 2.54 eV. In mid-gap the formation energy came out at 0.20 eV.", "With the Fermi level less than 1.18 eV above the valence-band top its energy is below zero, so it would form until it had pushed the Fermi level back.", "Only the nearest neighbours are listed, so longer bonds may be left out. HSE06 often makes so wide a gap too narrow, by a few tenths of an eV or, in the widest, by over 2 eV, so levels may lie further from one edge or both than is given, and one just inside the true gap may be missed. The edges' error also passes into the formation energies of charged states, and of those with a shallow or localised carrier."]}, "run_times": {"this_property": ["Our DFT code, r²SCAN single point, 2 runs (8 atoms): 12 s (32 k-points) and 12 s (128 k-points) on 4 vCPUs (Intel Xeon).", "Our DFT code, r²SCAN single point with band energies, 3 runs (8 atoms): from 7 s (5×5×5 k-mesh, bands at 4 k-points) to 13 s (32 k-points, bands at 19 k-points) on 4 vCPUs (Intel Xeon), summing to 28 s.", "Our DFT code, HSE06 single point (8 atoms, 32 k-points): 16 s on 16 vCPUs (AMD EPYC).", "Our DFT code, r²SCAN DFPT Γ-point phonons, permittivity and Born charges with their ground state (8 atoms, 54 k-points, further k-points of its own for the field's response): 99 s on 4 vCPUs (Intel Xeon 6975P-C).", "pydefect, finite-size charge corrections, 17 runs: 2 to 4 s each on 4 vCPUs (AMD EPYC), summing to 45 s.", "Its runs, timed or not, include those on the perfect crystal, and any on an element, but not those behind its hull of competing phases."]}}